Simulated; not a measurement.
{"reaction": "SeH(NHMe) → Se + MeNH2", "what": "Reductive elimination of H–NHMe from hydrido(methylamido)selenium, in the gas", "ligands": {"NHMe": "methylamido"}, "about": "Each species is calculated as one uncharged molecule in vacuum, in its lowest form found, whatever its form in a real solid, liquid or vapour. Molecules are chosen to fill series, and some have never been made.", "series": ["Reductive elimination of H–NHMe from MH(NHMe), in the gas", "Reductive elimination of H–X from SeHX, in the gas"], "method": {"program": "The DFT code, in Gaussian basis sets, with all electrons and scalar relativity (X2C).", "structures": "Shapes, conformers and spins were searched with the learned potential OrbMol-v2. The lowest few of each spin were then relaxed in PBE0-D3(BJ), which also gave the harmonic vibrations. That used x2c-TZVPPall on C and H, and the energies' basis on other atoms.", "energies": "Single points on those structures, each with a search for lower electronic states, in x2c-TZVPPall (quadruple zeta from K on) with added diffuse functions, and with no counterpoise correction. Open shells are unrestricted, and so is a singlet where that lowers it. Each species has the spin that is lowest in ωB97M-V, which is the main method. ωB97M(2) is a double hybrid.", "CCSD(T)": "On restricted Hartree–Fock orbitals, in x2c-TZVPPall, plus MP2's change on going to x2c-QZVPPall with added diffuse functions. Hf to Hg instead have cc-pwCVTZ-PP and cc-pwCVQZ-PP, with core potentials. The valence is correlated, with any shells just under it, and the rest is frozen. It isn't extrapolated to a complete basis.", "thermal_terms": "An ideal gas at 1 bar, of rigid rotors with PBE0-D3(BJ)'s unscaled harmonic vibrations. The entropy of modes under about 100 cm⁻¹ is damped by Grimme's formula. Only one conformer counts, so entropies and free energies of floppy molecules are rough. All the methods share these terms, and the spin–orbit shift.", "charges_and_bond_orders": "Intrinsic charges and spin populations come from the DFT code's own form of intrinsic atomic orbitals, and bond orders are Wiberg–Mayer indices in similar orbitals.", "spin_orbit_coupling": "Only degenerate radicals' first-order lowering is counted, from their PBE0 orbitals, or for a free atom from the DFT code's built-in PBE atom."}, "check_against_measurements": "This reaction counts as unchecked, as the check had too few cases like it. On 16 measured enthalpies of reductive elimination (of H2, CH4, SiH4 or a halogen, mostly from groups 13 and 14), ωB97M-V is off by a mean of 11 kJ/mol (3.7%), and passes the marks that were set beforehand.", "check_of_the_search": "Of 139 random reactions that were searched again, with 2.5 times the effort and other random starts, 0 of 263 species and 2 of 32 saddles came out over 4 kJ/mol lower. The largest fall in a barrier was 41 kJ/mol (13%). The reaction enthalpies moved by a mean of 0.1 kJ/mol (0.04%). That leaves out 1 whose repeat hadn't ended.", "products_less_reactants": {"enthalpy_at_298_K_kJ_per_mol": {"ωB97M-V": 113.8, "PBE0-D3(BJ)": 125.5, "r²SCAN-D4": 126.9, "ωB97M(2)": 122.8, "CCSD(T)": 114.8}, "agreement": "The 5 values agree on its sign. They span 13 kJ/mol, or 12% of ωB97M-V's.", "its_parts_kJ_per_mol": {"ωB97M-V electronic energy": 117.6, "spin–orbit shift": -12.1, "PBE0-D3(BJ) zero-point energy": 5.2, "heating to 298 K": 3.1}, "PBE0-D3(BJ)_entropy_at_298_K_J_per_mol_K": 119, "ωB97M-V_Gibbs_energy_at_1_bar_kJ_per_mol": {"298 K": 78, "500 K": 54, "700 K": 31}, "D3(BJ)_dispersion's_part_of_PBE0's_value_kJ_per_mol": 6.3}, "barrier": {"path": "One step, in the reactant's spin, in which a hydrogen moves from the centre to the ligand, which leaves. No other mechanism was searched, and one may be faster. No saddle in the product's spin was searched, nor the crossing to it, so the real rate may be higher or lower by powers of ten.", "search": "It's the lowest found in 16 tries with the learned potential OrbMol-v2, refined in PBE0-D3(BJ). It was followed downhill to both sides in PBE0-D3(BJ) too.", "check_against_measurements": "This reaction counts as unchecked, as the check had too few cases like it. A check on 9 measured activation energies (of β-hydride elimination from alkyls of B, Al and Ga, and of the decay of SiH4, Si2H6 and GeH4) missed its marks, as only 5 gave a saddle in PBE0. With ωB97M-V added for such saddles, 9 of the same cases give one, and ωB97M-V is off by a mean of 10 kJ/mol (6.3%), and most on Si2H6, whose saddle lies under its products. Its changes between like molecules are 83% off, and too few are clear for a verdict.", "notes": ["The saddle is a singlet, and leads to products of that spin or to their complex. Reaching the triplet product needs a change of spin, and a saddle in that spin may lie lower."], "from_the_separate_reactants_to_the_saddle_without_tunnelling": {"enthalpy_at_298_K_kJ_per_mol": {"ωB97M-V": 149.3, "PBE0-D3(BJ)": 141.6, "r²SCAN-D4": 135.7, "ωB97M(2)": 147.8, "CCSD(T)": 143.8}, "agreement": "The 5 values agree on its sign. They span 14 kJ/mol, or 9% of ωB97M-V's.", "its_parts_kJ_per_mol": {"ωB97M-V electronic energy": 155.9, "spin–orbit shift": 0.0, "PBE0-D3(BJ) zero-point energy": -6.2, "heating to 298 K": -0.5}, "PBE0-D3(BJ)_entropy_at_298_K_J_per_mol_K": -2, "ωB97M-V_Gibbs_energy_at_1_bar_kJ_per_mol": {"298 K": 150, "500 K": 151, "700 K": 152}, "D3(BJ)_dispersion's_part_of_PBE0's_value_kJ_per_mol": 0.0}, "saddle_in_PBE0-D3(BJ)": {"imaginary_wavenumber_cm⁻¹": 1532, "breaking": [{"bond": "Se–H", "length_Å": 1.572, "order": 0.63}, {"bond": "Se–N", "length_Å": 1.99, "order": 0.97}], "forming": [{"bond": "N–H", "length_Å": 1.411, "order": 0.29}], "moving_hydrogen's_intrinsic_charge_e": 0.25, "centre's_intrinsic_charge_e": -0.2, "atoms_Å": "Se 0.000 0.000 0.000; H -0.573 1.329 -0.612; C 1.837 1.797 -1.330; N 0.526 1.211 -1.488; H 2.630 1.043 -1.281; H 1.858 2.370 -0.404; H 2.028 2.477 -2.165; H 0.402 0.688 -2.344"}}, "rates": {"method": "Transition-state theory for this one path, with no tunnelling or recrossing. It's capped where the step or its reverse would outrun the collisions of hard spheres 5 Å across. No saddle in the product's spin was searched, nor the crossing to it, so the real rate may be higher or lower by powers of ten. It's the forward rate alone, in the high-pressure limit, so a small molecule at a reactor's pressure can be far slower, and a surface far faster. The rates aren't checked against measurements, and an error of 10 kJ/mol changes one 8-fold at 300 °C. The methods share their entropies, whose error can be tenfold too, and isn't in the spread.", "200 °C": {"log10_of_the_rate_per_s": {"ωB97M-V": -3.6, "PBE0-D3(BJ)": -2.8, "r²SCAN-D4": -2.1, "ωB97M(2)": -3.5, "CCSD(T)": -3.0}, "spread_across_methods_in_powers_of_ten": 1.5, "in_ωB97M-V": {"set_by": "the saddle", "ΔH_kJ_per_mol": 149, "log10_of_the_prefactor_of_exp(−ΔH/RT)_per_s": 12.8}}, "300 °C": {"log10_of_the_rate_per_s": {"ωB97M-V": -0.7, "PBE0-D3(BJ)": 0.0, "r²SCAN-D4": 0.6, "ωB97M(2)": -0.5, "CCSD(T)": -0.2}, "spread_across_methods_in_powers_of_ten": 1.2, "in_ωB97M-V": {"set_by": "the saddle", "ΔH_kJ_per_mol": 148, "log10_of_the_prefactor_of_exp(−ΔH/RT)_per_s": 12.8}}, "400 °C": {"log10_of_the_rate_per_s": {"ωB97M-V": 1.4, "PBE0-D3(BJ)": 2.0, "r²SCAN-D4": 2.4, "ωB97M(2)": 1.5, "CCSD(T)": 1.8}, "spread_across_methods_in_powers_of_ten": 1.0, "in_ωB97M-V": {"set_by": "the saddle", "ΔH_kJ_per_mol": 147, "log10_of_the_prefactor_of_exp(−ΔH/RT)_per_s": 12.8}}}, "species": [{"species": "SeH(NHMe)", "name": "hydrido(methylamido)selenium", "formula": "CH5NSe", "spin": "singlet", "starts_relaxed": {"by the learned potential": 24, "by DFT, until clearly higher": 4}, "in_PBE0-D3(BJ)": {"bonds_to_the_centre": [{"ligand": "H", "count": 1, "distances_Å": {"Se–H": 1.484}, "bond_order": 0.94, "relaxed_force_constant_N_per_m": 308, "ligand's_intrinsic_charge_e": 0.03}, {"ligand": "NHMe", "count": 1, "distances_Å": {"Se–N": 1.837}, "bond_order": 0.98, "relaxed_force_constant_N_per_m": 287, "ligand's_intrinsic_charge_e": -0.18}], "angles_degrees": {"H–Se–N": [100]}, "centre's_charge_e": {"intrinsic": 0.15, "Bader": 0.45}, "dipole_moment_D": 1.67, "highest_filled_level_eV": -6.7, "orbital_gap_eV": 6.16, "zero_point_energy_kJ_per_mol": 163.4, "entropy_at_298_K_J_per_mol_K": 298, "strongest_harmonic_infrared_bands_[cm⁻¹,km/mol]": [[564, 47], [856, 35], [2300, 62], [2993, 62], [3078, 29]], "atoms_Å": "Se 0.000 0.000 0.000; H -0.233 1.037 1.036; C -0.447 2.081 -1.804; N 0.512 1.071 -1.402; H -0.054 2.611 -2.676; H -0.674 2.817 -1.022; H -1.379 1.595 -2.092; H 1.415 1.473 -1.198"}}, {"species": "Se", "name": "selenium atom", "formula": "Se", "spin": "triplet", "⟨S²⟩_in_ωB97M-V": 2.003, "spins_tried": ["singlet", "triplet"], "electronic_energies_of_other_low_spins_over_this_one_kJ_per_mol": {"broken-symmetry singlet (a mixture of spins, with ⟨S²⟩ = 1.01 in ωB97M-V)": {"ωB97M-V": 37.3, "PBE0-D3(BJ)": 37.9, "r²SCAN-D4": 34.9, "ωB97M(2)": 42.4}}, "in_PBE0-D3(BJ)": {"centre's_intrinsic_spin_population": 2.0, "dipole_moment_D": 0.0, "highest_filled_level_eV": -6.86, "orbital_gap_eV": 2.66, "zero_point_energy_kJ_per_mol": 0.0, "entropy_at_298_K_J_per_mol_K": 177, "atoms_Å": "Se 0.000 0.000 0.000"}}, {"species": "MeNH2", "name": "methylamine", "formula": "CH5N", "smiles": "CN", "spin": "singlet"}], "run_times": ["search over shapes, conformers and spins, with the learned potential OrbMol-v2, 2 runs (7 to 8 atoms): 12 to 32 s each on 4 vCPUs (AMD EPYC, Intel Xeon).", "PBE0-D3(BJ) relaxations and vibrations, in the DFT code, 3 runs (1 to 8 atoms): 18 to 169 s each on 4 vCPUs (AMD EPYC).", "single points in four functionals, with PBE0's charges and bond orders, in the DFT code, 5 runs (1 to 8 atoms): 11 to 66 s each on 4 vCPUs (AMD EPYC).", "CCSD(T) in a triple-zeta basis, and MP2 in a quadruple-zeta one, in the DFT code, 2 runs (8 atoms): 21 to 23 s each on 8 vCPUs (AMD EPYC).", "CCSD(T) in a triple-zeta basis, and MP2 in a quadruple-zeta one, in the DFT code, 2 runs (1 to 7 atoms): 5 to 7 s each on 4 vCPUs (AMD EPYC).", "search for the saddle point, with the learned potential OrbMol-v2 (8 atoms): 79 s on 4 vCPUs (AMD EPYC).", "PBE0-D3(BJ) saddle search and vibrations, in the DFT code (8 atoms): 110 s on 4 vCPUs (AMD EPYC)."]}